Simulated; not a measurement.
{"material": "SrZrO₃/BiAl₀.₅Y₀.₅O₃ on BiAl₀.₅Y₀.₅O₃(001)", "family": "junctions of perovskite oxides", "design": {"substrate": "BiAl0.5Y0.5O3", "face": "001", "first": "SrZrO3", "second": "BiAl0.5Y0.5O3"}, "junction": "SrZrO₃/BiAl₀.₅Y₀.₅O₃ on BiAl₀.₅Y₀.₅O₃(001)", "structure": "perovskite", "substrate": "BiAl₀.₅Y₀.₅O₃", "face": "(001)", "method": {"program": "dft", "version": "0.2.0 for most permittivities and relaxations of superlattices", "settings": "PAW at 520 eV. Each layer is relaxed in r²SCAN as a strained bulk crystal. Its band edges are those of a dielectric-dependent hybrid, which is PBE0 with its share of exact exchange set once to the inverse of the layer's electronic permittivity in r²SCAN. r²SCAN adds the shifts from a finer k-mesh and from spin–orbit coupling. The potentials at the atoms of an r²SCAN superlattice line up the two layers, whose middles are held while the interfaces relax, and the barriers are the mean of its two interfaces'."}, "check_against_measurements": {"summary": "The barrier for holes was compared with five measured junctions (Schafranek et al., 2011; Treske et al., 2015; Baniecki et al., 2017; Kim et al., 2019; Hoffmann et al., 2026), which are too few for a verdict. Two of the five are photoemission values that their authors think 0.3 and 0.4 eV too small, and two more junctions were left out since laboratories disagree. Its mean error was 0.58 eV in a value, more than the measured values' mean size of 0.34 eV, and 0.43 eV in a change between two junctions, which beats predicting no change (0.73 eV) only through one of the five. Two barriers calculated as 1.1 eV were measured as 0.16 and 0.30 eV, and one calculated as −0.54 eV as 0.15 eV. HSE06, which hadn't been chosen beforehand, did better on the same five, with 0.37 eV in a value and 0.16 eV in a change. The barrier for electrons did worse than predicting no change, with a mean error of 1.2 eV on six junctions, whose values were derived from valence offsets and gaps, or from tunnelling fits that their authors call underestimates (Kim et al., 2017 and 2019; Cho et al., 2021). Alloys and the gaps are unchecked.", "properties": {"barrier for holes": {"bar": "missed, with too few cases, an error in a change of 0.43 eV, against a bar of 0.35 and 0.73 for predicting no change, and an error in a value of 0.58 eV, against a bar of 0.17", "least_change_taken_as_resolved": "0.75 eV"}}, "failed": {"barrier for electrons": "an error in a change of 0.83 eV, against a bar of 0.13 and 0.27 for predicting no change"}}, "warnings": "An alloy is one small ordered cell, the interfaces are undoped, and the atoms don't vibrate. Whether a layer could be grown, or would relax its strain, separate or take another structure, is untested. Each bulk layer keeps a centre of inversion, so a ferroelectric is calculated unpolarised. The superlattice's free planes can polarise. In five junctions with a titanate, barring their moves in the plane changed the r²SCAN line-up by up to 0.05 eV. Relaxed in the DFT code's r²SCAN, eleven alloys' lattice constants lay from 0.1% below to 0.8% above the interpolated ones, so an alloy's strains can be out by that much. Two B cations in equal amounts are in rock-salt order, whose gap may be far from a random alloy's. The layers share an AO plane at one interface and a BO₂ plane at the other, and the barriers are the mean of the two. Those planes leave no charge even where the cations' valences differ, so any electron gas is left out.", "definitions": "The barrier for electrons is the second layer's conduction edge less the first's, and that for holes is the first's valence edge less the second's. Of the four methods, the last is the result, and the only one that the check against measurements speaks of. The substrate only sets the lattice in the plane. Strain is positive under tension, against a lattice that in an alloy is interpolated linearly between calculated ones.", "barriers_from_the_first_layer_into_the_second_eV": {"r²SCAN": {"electrons": -0.741, "holes": -0.599}, "HSE06": {"electrons": -0.884, "holes": -0.83}, "dielectric-dependent hybrid": {"electrons": -1.012, "holes": -1.048}, "that hybrid with spin–orbit coupling": {"electrons": -1.309, "holes": -0.991}}, "calculated_alignment": "straddling (type I)", "layers": [{"material": "SrZrO₃", "is_an_ordered_model_of_an_alloy": false, "strains_along_the_cell_vectors_in_the_plane_percent": [-2.62, -2.62], "principal_strains_in_the_plane_percent": [-2.62, -2.62], "strain_along_the_growth_percent": 2.69, "mean_bonds_A": {"Zr–O": 2.082}, "mean_B_O_B_angles_degrees": {"in the plane": 151.3, "across the plane": 173.1}, "electronic_permittivity_r2scan": 4.26, "share_of_exact_exchange": 0.234, "orbitals_of_the_edges_r2scan": {"valence": {"O 2p": 0.988, "Zr 4p": 0.011}, "conduction": {"O 2p": 0.035, "Zr 4d": 0.959}}, "gap_eV": {"r²SCAN": 4.301, "HSE06": 5.351, "dielectric-dependent hybrid": 5.947, "that hybrid with spin–orbit coupling": 5.908}, "structure_before_relaxing_A": {"symbols": ["O", "O", "O", "O", "O", "O", "O", "O", "O", "O", "O", "O", "Zr", "Zr", "Zr", "Zr", "Sr", "Sr", "Sr", "Sr"], "cell": [[5.66, 0.0, 0.0], [0.0, 5.66, 0.0], [0.0, 0.0, 8.351747]], "positions": [[1.2735, 1.5565, -0.208779], [4.1035, 1.2735, 0.208779], [1.5565, 4.3865, -0.208779], [4.3865, 4.1035, 0.208779], [0.28302, 0.0, 2.087937], [2.54698, 2.83, 2.087937], [1.5565, 1.2735, 4.384652], [4.3865, 1.5565, 3.967095], [1.2735, 4.1035, 4.384652], [4.1035, 4.3865, 3.967095], [-0.28302, 0.0, 6.26381], [3.11302, 2.83, 6.26381], [0.0, 0.0, 0.0], [2.83, 2.83, 0.0], [0.0, 0.0, 4.175873], [2.83, 2.83, 4.175873], [2.83, 0.0, 2.087937], [0.0, 2.83, 2.087937], [2.83, 0.0, 6.26381], [0.0, 2.83, 6.26381]]}, "structure_after_relaxing_A": {"symbols": ["O", "O", "O", "O", "O", "O", "O", "O", "O", "O", "O", "O", "Zr", "Zr", "Zr", "Zr", "Sr", "Sr", "Sr", "Sr"], "cell": [[5.66, 0.0, 0.0], [0.0, 5.66, 0.0], [0.0, -0.021655, 8.440986]], "positions": [[1.057287, 1.751124, 8.361162], [3.887287, 1.057222, 0.079824], [1.772713, 4.581124, 8.361162], [4.602713, 3.887222, 0.079824], [0.128077, -0.005414, 2.110247], [2.701923, 2.824586, 2.110247], [1.772713, 1.046394, 4.300317], [4.602713, 1.761951, 4.140669], [1.057287, 3.876394, 4.300317], [3.887287, 4.591951, 4.140669], [5.531923, -0.016241, 6.33074], [2.958077, 2.813759, 6.33074], [-0.0, 0.0, -0.0], [2.83, 2.83, -0.0], [0.0, -0.010827, 4.220493], [2.83, 2.819173, 4.220493], [2.802757, -0.005414, 2.110247], [0.027243, 2.824586, 2.110247], [2.857243, -0.016241, 6.33074], [-0.027243, 2.813759, 6.33074]]}}, {"material": "BiAl₀.₅Y₀.₅O₃", "is_an_ordered_model_of_an_alloy": true, "strains_along_the_cell_vectors_in_the_plane_percent": [0.0, 0.0], "principal_strains_in_the_plane_percent": [0.0, 0.0], "strain_along_the_growth_percent": 2.26, "mean_bonds_A": {"Al–O": 1.924, "Y–O": 2.254}, "mean_B_O_B_angles_degrees": {"in the plane": 149.7, "across the plane": 150.8}, "electronic_permittivity_r2scan": 5.28, "share_of_exact_exchange": 0.189, "orbitals_of_the_edges_r2scan": {"valence": {"O 2p": 0.813, "Bi 6s": 0.14, "Bi 6p": 0.036}, "conduction": {"O 2s": 0.11, "O 2p": 0.098, "Y 5s": 0.035, "Y 4d": 0.223, "Bi 6s": 0.032, "Bi 6p": 0.499}}, "gap_eV": {"r²SCAN": 2.961, "HSE06": 3.638, "dielectric-dependent hybrid": 3.886, "that hybrid with spin–orbit coupling": 3.608}, "structure_before_relaxing_A": {"symbols": ["O", "O", "O", "O", "O", "O", "O", "O", "O", "O", "O", "O", "Al", "Y", "Y", "Al", "Bi", "Bi", "Bi", "Bi"], "cell": [[5.66, 0.0, 0.0], [0.0, 5.66, 0.0], [0.0, 0.0, 8.005]], "positions": [[1.2735, 1.5565, -0.200111], [4.1035, 1.2735, 0.200111], [1.5565, 4.3865, -0.200111], [4.3865, 4.1035, 0.200111], [0.283019, 0.0, 2.00125], [2.546981, 2.83, 2.00125], [1.5565, 1.2735, 4.202611], [4.3865, 1.5565, 3.802389], [1.2735, 4.1035, 4.202611], [4.1035, 4.3865, 3.802389], [-0.283019, 0.0, 6.00375], [3.113019, 2.83, 6.00375], [0.0, 0.0, 0.0], [2.83, 2.83, 0.0], [0.0, 0.0, 4.0025], [2.83, 2.83, 4.0025], [2.83, 0.0, 2.00125], [0.0, 2.83, 2.00125], [2.83, 0.0, 6.00375], [0.0, 2.83, 6.00375]]}, "structure_after_relaxing_A": {"symbols": ["O", "O", "O", "O", "O", "O", "O", "O", "O", "O", "O", "O", "Al", "Y", "Y", "Al", "Bi", "Bi", "Bi", "Bi"], "cell": [[5.66, 0.0, 0.0], [0.0, 5.66, 0.0], [0.019432, -0.683042, 8.186277]], "positions": [[0.978248, 0.962609, 8.012614], [4.183148, 1.108526, 0.495022], [1.496284, 3.868432, 7.691255], [4.701184, 4.014349, 0.173663], [0.481982, 0.077712, 1.884345], [2.357734, 2.410767, 2.208794], [1.8809, 0.842828, 4.266802], [4.316568, 1.379953, 3.598116], [1.362864, 3.597005, 4.588161], [3.798532, 4.13413, 3.919475], [5.197449, -0.760754, 6.301932], [3.321698, 2.566191, 5.977483], [0.0, -0.0, -0.0], [2.83, 2.83, 0.0], [0.009716, -0.341521, 4.093139], [2.839716, 2.488479, 4.093139], [2.838075, 0.163907, 2.27241], [0.001641, 2.324572, 1.820729], [2.841357, -0.846949, 5.913868], [0.017791, 2.652386, 6.365548]]}}], "superlattice": {"thicknesses_A": {"BiAl₀.₅Y₀.₅O₃": 22.5, "SrZrO₃": 27.4}, "atoms_held": [1, 3, 6, 8, 11, 14, 17, 20, 23, 26, 29, 31, 34, 36, 39, 42, 45, 48, 51, 53, 56, 59, 63, 66, 70, 73, 76, 79, 82, 85, 89, 92, 95, 98, 102, 105, 108, 111, 115, 118], "structure_before_relaxing_A": {"symbols": ["O", "O", "O", "O", "O", "O", "O", "O", "O", "O", "O", "O", "O", "O", "O", "O", "O", "O", "O", "O", "O", "O", "O", "O", "O", "O", "O", "O", "O", "O", "O", "O", "O", "Al", "Al", "Al", "Y", "Y", "Y", "Y", "Y", "Al", "Al", "Al", "Bi", "Bi", "Bi", "Bi", "Bi", "Bi", "Bi", "Bi", "Bi", "Bi", "Bi", "O", "O", "O", "O", "O", "O", "O", "O", "O", "O", "O", "O", "O", "O", "O", "O", "O", "O", "O", "O", "O", "O", "O", "O", "O", "O", "O", "O", "O", "O", "O", "O", "O", "O", "O", "O", "O", "O", "O", "Zr", "Zr", "Zr", "Zr", "Zr", "Zr", "Zr", "Zr", "Zr", "Zr", "Zr", "Zr", "Zr", "Sr", "Sr", "Sr", "Sr", "Sr", "Sr", "Sr", "Sr", "Sr", "Sr", "Sr", "Sr", "Sr"], "cell": [[5.66, 0.0, 0.0], [0.0, 5.66, 0.0], [0.053438, -1.948744, 49.945466]], "positions": [[1.012254, -0.303093, 49.771803], [0.978248, 0.962609, 8.012614], [0.99768, 0.279567, 16.198891], [4.20258, 0.425484, 8.681299], [4.222012, -0.257558, 16.867576], [1.53029, 2.60273, 49.450444], [1.496284, 3.868432, 7.691255], [1.515716, 3.18539, 15.877532], [4.720616, 3.331307, 8.35994], [4.740048, 2.648265, 16.546217], [0.481982, 0.077712, 1.884345], [0.501414, 5.05467, 10.070622], [0.520846, 4.371628, 18.256899], [2.357734, 2.410767, 2.208794], [2.377166, 1.727725, 10.395071], [2.396598, 1.044683, 18.581348], [1.8809, 0.842828, 4.266802], [1.900332, 0.159786, 12.453079], [1.919764, -0.523256, 20.639356], [4.316568, 1.379953, 3.598116], [4.336, 0.696911, 11.784393], [4.355432, 0.013869, 19.97067], [1.362864, 3.597005, 4.588161], [1.382296, 2.913963, 12.774438], [1.401728, 2.230921, 20.960715], [3.798532, 4.13413, 3.919475], [3.817964, 3.451088, 12.105752], [3.837396, 2.768046, 20.292029], [5.197449, 4.899246, 6.301932], [5.216881, 4.216204, 14.488209], [3.321698, 2.566191, 5.977483], [3.34113, 1.883149, 14.16376], [3.360562, 1.200107, 22.350037], [0.0, -0.0, -0.0], [0.019432, 4.976958, 8.186277], [0.038864, 4.293916, 16.372554], [2.849432, 2.146958, 8.186277], [2.868864, 1.463916, 16.372554], [0.009716, 5.318479, 4.093139], [0.029148, 4.635437, 12.279416], [0.04858, 3.952395, 20.465693], [2.839716, 2.488479, 4.093139], [2.859148, 1.805437, 12.279416], [2.87858, 1.122395, 20.465693], [2.838075, 0.163907, 2.27241], [2.857507, 5.140865, 10.458687], [2.876939, 4.457823, 18.644964], [5.661641, 2.324572, 1.820729], [0.021073, 1.64153, 10.007006], [0.040505, 0.958488, 18.193283], [2.841357, 4.813051, 5.913868], [2.860789, 4.130009, 14.100145], [0.017791, 2.652386, 6.365548], [0.037223, 1.969344, 14.551825], [0.056655, 1.286302, 22.738102], [1.110725, -0.111, 24.542684], [1.110725, -0.132655, 32.98367], [1.110725, -0.15431, 41.424656], [3.940725, -0.826557, 24.702332], [3.940725, -0.848212, 33.143318], [3.940725, -0.869867, 41.584304], [3.887287, 1.057222, 0.079824], [1.826151, 2.719, 24.542684], [1.826151, 2.697345, 32.98367], [1.826151, 2.67569, 41.424656], [4.656151, 2.003443, 24.702332], [4.656151, 1.981788, 33.143318], [4.656151, 1.960133, 41.584304], [4.602713, 3.887222, 0.079824], [0.181515, 3.770807, 26.732755], [0.181515, 3.749152, 35.173741], [0.181515, 3.727497, 43.614727], [2.755361, 0.940807, 26.732755], [2.755361, 0.919152, 35.173741], [2.755361, 0.897497, 43.614727], [1.826151, -0.837385, 28.922825], [1.826151, -0.85904, 37.363811], [1.826151, -0.880695, 45.804797], [4.656151, -0.121828, 28.763177], [4.656151, -0.143483, 37.204163], [4.656151, -0.165138, 45.645149], [1.110725, 1.992615, 28.922825], [1.110725, 1.97096, 37.363811], [1.110725, 1.949305, 45.804797], [3.940725, 2.708172, 28.763177], [3.940725, 2.686517, 37.204163], [3.940725, 2.664862, 45.645149], [5.585361, 3.781635, 22.512262], [5.585361, 3.75998, 30.953248], [5.585361, 3.738325, 39.394234], [5.585361, 3.71667, 47.83522], [3.011515, 0.92998, 30.953248], [3.011515, 0.908325, 39.394234], [3.011515, 0.88667, 47.83522], [0.053438, 3.776221, 24.622508], [0.053438, 3.754566, 33.063494], [0.053438, 3.732911, 41.50448], [2.883438, 0.946221, 24.622508], [2.883438, 0.924566, 33.063494], [2.883438, 0.902911, 41.50448], [2.83, 2.83, -0.0], [0.053438, 3.765394, 28.843001], [0.053438, 3.743739, 37.283987], [0.053438, 3.722084, 45.724973], [2.883438, 0.935394, 28.843001], [2.883438, 0.913739, 37.283987], [2.883438, 0.892084, 45.724973], [2.856195, 3.770807, 26.732755], [2.856195, 3.749152, 35.173741], [2.856195, 3.727497, 43.614727], [0.080681, 0.940807, 26.732755], [0.080681, 0.919152, 35.173741], [0.080681, 0.897497, 43.614727], [2.910681, 3.781635, 22.512262], [2.910681, 3.75998, 30.953248], [2.910681, 3.738325, 39.394234], [2.910681, 3.71667, 47.83522], [5.686195, 0.92998, 30.953248], [5.686195, 0.908325, 39.394234], [5.686195, 0.88667, 47.83522]]}, "structure_after_relaxing_A": {"symbols": ["O", "O", "O", "O", "O", "O", "O", "O", "O", "O", "O", "O", "O", "O", "O", "O", "O", "O", "O", "O", "O", "O", "O", "O", "O", "O", "O", "O", "O", "O", "O", "O", "O", "Al", "Al", "Al", "Y", "Y", "Y", "Y", "Y", "Al", "Al", "Al", "Bi", "Bi", "Bi", "Bi", "Bi", "Bi", "Bi", "Bi", "Bi", "Bi", "Bi", "O", "O", "O", "O", "O", "O", "O", "O", "O", "O", "O", "O", "O", "O", "O", "O", "O", "O", "O", "O", "O", "O", "O", "O", "O", "O", "O", "O", "O", "O", "O", "O", "O", "O", "O", "O", "O", "O", "O", "Zr", "Zr", "Zr", "Zr", "Zr", "Zr", "Zr", "Zr", "Zr", "Zr", "Zr", "Zr", "Zr", "Sr", "Sr", "Sr", "Sr", "Sr", "Sr", "Sr", "Sr", "Sr", "Sr", "Sr", "Sr", "Sr"], "cell": [[5.66, 0.0, 0.0], [0.0, 5.66, 0.0], [0.053438, -1.948744, 49.945466]], "positions": [[1.211842, -0.426097, 49.755487], [0.978248, 0.962609, 8.012614], [0.990016, 0.292724, 16.194956], [4.20258, 0.425484, 8.681299], [4.224269, -0.266638, 16.883237], [1.569194, 2.453654, 49.659173], [1.496284, 3.868432, 7.691255], [1.520884, 3.187548, 15.867779], [4.720616, 3.331307, 8.35994], [4.756337, 2.634663, 16.549687], [0.411336, 0.068542, 1.82951], [0.501414, 5.05467, 10.070622], [0.532481, 4.363024, 18.236026], [2.405156, 2.462524, 2.083494], [2.377166, 1.727725, 10.395071], [2.405867, 1.041754, 18.575787], [1.876639, 0.881433, 4.146744], [1.900332, 0.159786, 12.453079], [1.844687, -0.503129, 20.63924], [4.326619, 1.428903, 3.511686], [4.336, 0.696911, 11.784393], [4.34508, 0.051396, 20.143752], [1.352384, 3.61294, 4.53832], [1.382296, 2.913963, 12.774438], [1.223804, 2.128235, 20.823839], [3.766961, 4.18516, 3.856928], [3.817964, 3.451088, 12.105752], [3.810986, 2.736045, 20.312866], [5.189364, 4.897741, 6.277065], [5.216881, 4.216204, 14.488209], [3.319099, 2.592265, 5.932141], [3.34113, 1.883149, 14.16376], [3.240016, 1.13663, 22.465726], [0.042445, -0.116052, -0.135874], [0.019432, 4.976958, 8.186277], [0.037393, 4.298368, 16.367402], [2.849432, 2.146958, 8.186277], [2.873764, 1.453149, 16.379585], [-0.005931, 5.346023, 4.042321], [0.029148, 4.635437, 12.279416], [-0.003786, 3.907056, 20.377378], [2.846417, 2.518033, 4.011379], [2.859148, 1.805437, 12.279416], [2.792811, 1.191797, 20.498072], [2.812205, 0.184023, 2.181081], [2.857507, 5.140865, 10.458687], [2.835982, 4.462976, 18.731302], [5.66181, 2.278481, 1.680843], [0.021073, 1.64153, 10.007006], [0.036531, 0.971768, 18.18984], [2.830251, 4.804598, 5.872331], [2.860789, 4.130009, 14.100145], [0.01817, 2.669903, 6.351451], [0.037223, 1.969344, 14.551825], [-0.138299, 1.276673, 22.367108], [1.133804, -0.126526, 24.287896], [1.110725, -0.132655, 32.98367], [1.112445, -0.163012, 41.448108], [3.924572, -0.791972, 24.721149], [3.940725, -0.848212, 33.143318], [3.944042, -0.873611, 41.622352], [4.217137, 1.197581, 0.282681], [1.787134, 2.723841, 24.582329], [1.826151, 2.697345, 32.98367], [1.830726, 2.670822, 41.427441], [4.622033, 2.038231, 24.866851], [4.656151, 1.981788, 33.143318], [4.65844, 1.948046, 41.586847], [4.479024, 4.092861, 0.05018], [0.230074, 3.91126, 26.739385], [0.181515, 3.749152, 35.173741], [0.185675, 3.657489, 43.658395], [2.665007, 0.857432, 26.713824], [2.755361, 0.919152, 35.173741], [2.739665, 0.917094, 43.646053], [1.827494, -0.835286, 28.987842], [1.826151, -0.85904, 37.363811], [1.815452, -0.893746, 45.850485], [4.647186, -0.117508, 28.786787], [4.656151, -0.143483, 37.204163], [4.653153, -0.190136, 45.617756], [1.112929, 2.009031, 28.903072], [1.110725, 1.97096, 37.363811], [1.12839, 1.938848, 45.913952], [3.966354, 2.687923, 28.677024], [3.940725, 2.686517, 37.204163], [3.93171, 2.642481, 45.719919], [5.383362, 3.476308, 22.605166], [5.559513, 3.736027, 30.950541], [5.585361, 3.738325, 39.394234], [5.507343, 3.739792, 47.923866], [3.011847, 0.980045, 30.944988], [3.011515, 0.908325, 39.394234], [3.098093, 0.726391, 47.881829], [0.020927, 3.828118, 24.662355], [0.053438, 3.754566, 33.063494], [0.055765, 3.722439, 41.542058], [2.869221, 0.981135, 24.587032], [2.883438, 0.924566, 33.063494], [2.883585, 0.898582, 41.518213], [2.814573, 2.903119, -0.038746], [0.055463, 3.781651, 28.852719], [0.053438, 3.743739, 37.283987], [0.043435, 3.702792, 45.826542], [2.873467, 0.934473, 28.829433], [2.883438, 0.913739, 37.283987], [2.889804, 0.869331, 45.748369], [2.847202, 3.79185, 26.72443], [2.856195, 3.749152, 35.173741], [2.859374, 3.711544, 43.662783], [0.073484, 0.949297, 26.764428], [0.080681, 0.919152, 35.173741], [0.086702, 0.900697, 43.643105], [2.813883, 3.838453, 22.496608], [2.921795, 3.742981, 30.962075], [2.910681, 3.738325, 39.394234], [2.908484, 3.740721, 47.908018], [5.688979, 0.94216, 30.955009], [5.686195, 0.908325, 39.394234], [5.691817, 0.852951, 47.89494]]}}, "run_times": ["r²SCAN relaxation of a strained layer in the DFT code, 4 runs (20 atoms): 45 to 101 s each on 16 vCPUs (AMD EPYC, Intel Xeon).", "r²SCAN bands and permittivity of a strained layer in the DFT code, 2 runs (20 atoms): 98 to 204 s each on 16 vCPUs (AMD EPYC, Intel Xeon).", "r²SCAN, HSE06, dielectric-dependent hybrid and spin–orbit levels of a strained layer in the DFT code, 2 runs (20 atoms): 179 to 280 s each on 16 vCPUs (AMD EPYC, Intel Xeon).", "r²SCAN relaxation of the superlattice (120 atoms): 197 s on 16 vCPUs (AMD EPYC)."]}